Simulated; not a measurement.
{"material": "amorphous SiO₂/largely crystalline HfO₂ with an oxide layer of 50% Ga and 50% V", "family": "dipole layers between amorphous silica and largely crystalline hafnia", "design": {"dopant": "V", "codopant": "Ga", "share": 50}, "added_cations_1e14_per_cm2": {"Ga": 3.63, "V": 3.63}, "method": "Learned potentials made this structure. NEP89 quenched the two films, and PET-MAD relaxed them, and then, with every mass set to 25 u, melted the middle of the stack at 5000 K, held it at 3200 K for 4.5 ps, cooled it to 1400 K in 9 ps and then to 100 K, and relaxed it. r²SCAN at 500 eV (PAW, Γ point, dipole correction) then relaxed it for up to 12 steps, towards 0.12 eV/Å. Atoms tagged 0 stayed where the potentials put them, and those tagged 2 moved as one body. The undoped stacks' and crystalline oxides' values were calculated beforehand in the DFT code, with the same PAW files. A threshold shift is the vacuum step of a blank, which is the same stack with a layer of HfO₂, less this stack's.", "check_against_measurements": "This method missed its check: for six elements, differences between mean shifts were 0.32 V off, where 0.25 was allowed and predicting no change gives 0.44. That supports a large change's direction, and not its size. The other quantities are unchecked. No measured shift was compared for Ga. No measured shift was compared for V.", "limits": "There is no silicon channel, gate metal or fixed charge, and the layer was put at the interface by hand. The potentials have no explicit long-range electrostatics. PET-MAD's energies favour large dipoles more than r²SCAN's do, so it probably exaggerates differences between layers. The slab's free faces can set its gap. The melt's height is fixed by an assumed volume for each oxide, which the added thickness mostly repeats.", "note": "This is one small glass. Its step scatters from glass to glass by 0.6 to 1.2 V, depending on the layer, so only the mean of many is a prediction. A state's shares are as the DFT code divides it among the atoms, and another division would give other shares.", "zero_of_the_shifts": "The blank only adds HfO₂ to HfO₂, which should shift nothing, yet its vacuum step lies 0.26 ± 0.05 V from that of the stack with no layer, for an unknown cause. So the zero of these shifts is unsure by about that much, and those from the blank were mostly more negative than the measured ones. This layer's mean shift is negative from the blank and positive from the stack with no layer, so the calculation doesn't show which way it moves a threshold.", "threshold_shift_of_all_cells_V": {"mean": -0.063, "standard_error": 0.073, "cells": 124, "mean_from_the_stack_with_no_layer": 0.216}, "r2SCAN": {"vacuum_step_hafnia_less_silica_eV": -1.212, "slab_gap_eV": 1.96, "highest_filled_state_shares": {"O": 0.94, "Si": 0.0, "Hf": 0.05, "V": 0.01, "Ga": 0.0}, "lowest_empty_state_shares": {"O": 0.27, "Si": 0.02, "Hf": 0.0, "V": 0.7, "Ga": 0.0}, "threshold_shift_V": -0.203, "largest_force_left_eV_per_angstrom": 0.088, "dopants": {"Ga": {"effective_coordination_number": 3.98, "oxygen_bond_angstrom": 1.865, "share_of_its_oxygens_on_Si": 0.21, "share_of_its_oxygens_on_Hf": 0.43}, "V": {"effective_coordination_number": 4.11, "oxygen_bond_angstrom": 1.74, "share_of_its_oxygens_on_Si": 0.17, "share_of_its_oxygens_on_Hf": 0.56}}, "Si_O_Si_bridges": 44, "oxygens_on_one_Si": 8, "O_O_bonds": 0}, "structure_from_the_learned_potentials": {"cell_angstrom": [10.5, 10.5, 29.0], "elements": "O O O O O Si Si O Si Si Si O Si Si O O O Si O Si Si O O Si Si Si O O O O O Si O O O O O O O O Si O O O Si O O O O O O O O Si O O O Si Si O Si Si Si O Si O Si O O O O O Hf O O O Hf O Hf O O O O O O O Hf O O O Hf Hf O O O O Hf O O O O O O Hf Hf O Hf O Hf O O Hf O O Hf Hf O O Hf O Hf O Hf O Hf O Hf O O Hf O Hf O O Hf O O O O O O O Hf Hf O O O V O O O Ga V O O O O V V O O O O O Ga O Ga Ga", "tags": "101011000000111100101101001100010011001110100001010111001011010010110110211222221212112212212221212111111112222111222112211211122212121221211211111111111111111111111111", "positions_angstrom": [[9.576, 7.56, 10.502], [6.463, 9.793, 5.169], [8.154, 5.764, 12.113], [7.145, 3.904, 5.55], [1.031, 4.924, 15.863], [9.306, 0.825, 8.92], [5.062, 9.721, 6.007], [4.737, 3.018, 6.093], [2.286, 0.317, 6.086], [1.471, 7.931, 7.355], [6.609, 5.971, 8.442], [3.157, 4.156, 7.823], [1.437, 4.875, 11.93], [9.441, 6.073, 11.172], [1.183, 8.084, 8.947], [0.496, 3.53, 11.681], [5.326, 6.929, 8.068], [5.747, 4.28, 6.284], [5.086, 9.72, 11.732], [3.699, 2.698, 7.283], [0.21, 8.664, 10.101], [2.156, 4.61, 13.37], [3.79, 0.089, 5.45], [1.655, 3.856, 14.802], [8.681, 3.822, 6.118], [6.807, 9.943, 8.436], [9.946, 10.036, 9.672], [2.69, 0.333, 10.121], [4.597, 8.189, 5.897], [6.177, 4.528, 7.835], [0.676, 4.201, 8.462], [3.628, 1.671, 9.85], [8.748, 3.639, 7.737], [8.982, 10.395, 5.23], [0.299, 6.004, 12.074], [6.566, 5.932, 10.085], [1.889, 9.407, 6.798], [8.011, 6.479, 7.721], [9.697, 2.234, 9.658], [7.672, 0.758, 8.876], [2.146, 4.161, 9.142], [4.516, 2.015, 8.502], [0.412, 2.85, 14.23], [9.978, 0.842, 7.446], [9.97, 1.032, 5.83], [5.452, 10.163, 7.546], [8.366, 7.775, 5.407], [2.438, 2.756, 9.875], [2.732, 6.909, 7.103], [1.22, 9.051, 11.339], [0.962, 0.732, 5.222], [9.351, 9.806, 16.862], [4.63, 1.748, 11.117], [1.911, 0.0, 11.537], [9.45, 2.54, 5.471], [2.49, 1.681, 6.96], [6.876, 7.86, 11.932], [7.912, 9.303, 5.748], [6.58, 9.278, 11.304], [6.532, 9.044, 9.707], [9.066, 6.73, 6.462], [6.655, 6.29, 11.699], [4.341, 6.862, 6.758], [4.889, 5.607, 5.853], [4.596, 0.637, 12.324], [9.337, 5.275, 5.78], [9.719, 3.741, 9.013], [7.664, 10.349, 11.793], [0.046, 7.358, 6.792], [2.221, 5.134, 10.499], [9.314, 4.92, 10.03], [7.828, 9.237, 7.382], [9.66, 9.358, 22.291], [2.995, 7.408, 14.49], [8.105, 0.29, 14.779], [0.273, 0.608, 22.012], [6.992, 7.607, 23.382], [5.841, 2.358, 23.821], [4.401, 2.356, 22.302], [3.032, 9.349, 23.764], [9.443, 9.317, 19.953], [0.588, 5.858, 23.827], [1.411, 3.763, 18.274], [5.841, 5.861, 23.821], [4.257, 4.279, 18.153], [6.823, 2.577, 20.05], [6.993, 4.108, 23.387], [3.031, 5.852, 23.775], [4.176, 9.283, 20.198], [0.274, 4.106, 22.015], [9.658, 2.358, 22.294], [2.851, 7.607, 19.725], [2.995, 0.606, 21.816], [5.521, 4.106, 22.006], [3.032, 2.348, 23.78], [6.772, 4.204, 18.039], [9.659, 5.858, 22.29], [6.942, 9.191, 19.781], [0.589, 2.355, 23.831], [1.606, 2.186, 20.083], [0.37, 8.834, 14.395], [8.163, 7.757, 15.236], [9.408, 2.331, 20.113], [5.516, 2.601, 18.389], [3.622, 1.174, 16.224], [7.825, 1.309, 17.935], [5.405, 9.137, 18.421], [5.522, 7.604, 21.996], [4.404, 5.854, 22.301], [2.998, 7.594, 21.816], [8.28, 2.362, 23.759], [8.218, 7.493, 19.603], [1.41, 8.166, 16.81], [4.108, 5.808, 20.175], [1.741, 7.603, 23.401], [1.739, 4.103, 23.407], [8.249, 4.108, 21.802], [5.728, 8.373, 14.4], [5.531, 5.858, 18.381], [8.248, 0.612, 21.802], [6.989, 0.608, 23.385], [9.363, 5.816, 20.217], [3.185, 0.567, 19.508], [8.28, 9.358, 23.752], [2.908, 4.057, 19.634], [4.169, 2.476, 20.188], [7.548, 0.677, 19.794], [2.996, 4.096, 21.823], [0.59, 9.356, 23.828], [4.406, 9.354, 22.293], [4.198, 7.481, 18.246], [1.741, 0.604, 23.403], [1.694, 6.067, 19.134], [0.277, 7.608, 22.007], [8.099, 4.183, 19.657], [5.841, 9.358, 23.815], [8.281, 5.862, 23.754], [2.622, 10.104, 15.304], [8.251, 7.606, 21.8], [6.86, 5.923, 19.895], [9.749, 7.279, 18.139], [5.519, 0.608, 22.0], [0.072, 9.196, 18.25], [0.359, 5.476, 17.718], [5.575, 1.161, 13.498], [9.56, 4.022, 18.208], [3.712, 10.124, 17.687], [1.897, 8.575, 15.223], [8.664, 2.253, 12.766], [0.625, 0.898, 12.082], [3.027, 0.324, 12.69], [9.264, 9.273, 15.159], [6.569, 7.88, 15.785], [5.578, 1.691, 16.433], [5.418, 5.882, 12.684], [5.542, 0.627, 19.084], [2.748, 2.798, 15.337], [0.315, 2.435, 18.955], [10.347, 2.318, 12.697], [3.342, 1.983, 17.984], [1.771, 9.353, 19.433], [6.282, 9.532, 16.591], [0.408, 1.003, 18.134], [6.803, 7.464, 17.856], [4.716, 6.788, 14.138], [5.571, 6.364, 15.863], [7.21, 0.644, 16.383], [7.389, 0.937, 13.197]]}, "structure_after_r2SCAN": {"cell_angstrom": [10.5, 10.5, 29.0], "elements": "O O O O O Si Si O Si Si Si O Si Si O O O Si O Si Si O O Si Si Si O O O O O Si O O O O O O O O Si O O O Si O O O O O O O O Si O O O Si Si O Si Si Si O Si O Si O O O O O Hf O O O Hf O Hf O O O O O O O Hf O O O Hf Hf O O O O Hf O O O O O O Hf Hf O Hf O Hf O O Hf O O Hf Hf O O Hf O Hf O Hf O Hf O Hf O O Hf O Hf O O Hf O O O O O O O Hf Hf O O O V O O O Ga V O O O O V V O O O O O Ga O Ga Ga", "tags": "101011000000111100101101001100010011001110100001010111001011010010110110211222221212112212212221212111111112222111222112211211122212121221211211111111111111111111111111", "positions_angstrom": [[9.656, 7.571, 10.527], [6.463, 9.793, 5.169], [8.331, 5.774, 12.124], [7.145, 3.904, 5.55], [1.697, 4.846, 15.657], [9.304, 0.832, 8.919], [5.062, 9.721, 6.007], [4.737, 3.018, 6.093], [2.286, 0.317, 6.086], [1.471, 7.931, 7.355], [6.609, 5.971, 8.442], [3.157, 4.156, 7.823], [1.588, 4.873, 11.856], [9.598, 6.079, 11.178], [1.204, 8.095, 8.936], [0.572, 3.558, 11.665], [5.326, 6.929, 8.068], [5.747, 4.28, 6.284], [5.082, 9.622, 11.813], [3.699, 2.698, 7.283], [0.243, 8.692, 10.084], [2.488, 4.503, 13.141], [3.79, 0.089, 5.45], [2.171, 3.714, 14.595], [8.681, 3.822, 6.118], [6.807, 9.943, 8.436], [9.943, 10.039, 9.658], [2.709, 0.361, 10.063], [4.597, 8.189, 5.897], [6.177, 4.528, 7.835], [0.676, 4.201, 8.462], [3.674, 1.683, 9.861], [8.748, 3.639, 7.737], [8.982, 10.395, 5.23], [0.464, 6.009, 12.071], [6.674, 5.851, 10.054], [1.889, 9.407, 6.798], [8.011, 6.479, 7.721], [9.695, 2.241, 9.656], [7.671, 0.76, 8.869], [2.157, 4.162, 9.122], [4.516, 2.015, 8.502], [0.779, 2.792, 14.157], [9.978, 0.842, 7.446], [9.97, 1.032, 5.83], [5.452, 10.163, 7.546], [8.366, 7.775, 5.407], [2.514, 2.804, 9.929], [2.732, 6.909, 7.103], [1.267, 9.088, 11.294], [0.962, 0.732, 5.222], [10.055, 9.82, 16.415], [4.739, 1.667, 11.086], [1.937, 0.041, 11.482], [9.45, 2.54, 5.471], [2.49, 1.681, 6.96], [6.929, 7.791, 11.815], [7.912, 9.303, 5.748], [6.562, 9.226, 11.287], [6.467, 9.049, 9.686], [9.066, 6.73, 6.462], [6.834, 6.203, 11.644], [4.341, 6.862, 6.758], [4.889, 5.607, 5.853], [4.644, 0.587, 12.315], [9.337, 5.275, 5.78], [9.724, 3.744, 9.012], [7.61, 10.365, 11.699], [0.046, 7.358, 6.792], [2.274, 5.199, 10.398], [9.398, 4.945, 10.028], [7.828, 9.237, 7.382], [10.65, 9.278, 21.828], [3.594, 7.172, 14.334], [8.814, 0.225, 14.332], [1.263, 0.528, 21.549], [7.982, 7.528, 22.919], [6.83, 2.278, 23.358], [5.391, 2.276, 21.839], [4.022, 9.27, 23.301], [10.358, 9.306, 19.535], [1.578, 5.779, 23.364], [2.282, 3.729, 17.96], [6.831, 5.782, 23.358], [5.172, 4.203, 17.685], [7.726, 2.507, 19.673], [7.983, 4.029, 22.924], [4.021, 5.773, 23.312], [5.09, 9.211, 19.746], [1.264, 4.027, 21.552], [10.648, 2.278, 21.831], [3.751, 7.581, 19.281], [3.985, 0.527, 21.353], [6.511, 4.026, 21.542], [4.022, 2.269, 23.317], [7.69, 4.118, 17.613], [10.649, 5.778, 21.827], [7.853, 9.095, 19.339], [1.579, 2.276, 23.368], [2.539, 2.012, 19.59], [1.183, 8.883, 14.068], [8.93, 7.715, 14.733], [10.372, 2.223, 19.692], [6.457, 2.503, 17.922], [4.578, 1.105, 15.72], [8.71, 1.331, 17.622], [6.291, 9.075, 17.993], [6.512, 7.524, 21.533], [5.394, 5.774, 21.838], [3.988, 7.514, 21.353], [9.27, 2.282, 23.296], [9.137, 7.436, 19.159], [2.24, 8.278, 16.5], [5.075, 5.733, 19.712], [2.731, 7.524, 22.938], [2.729, 4.023, 22.944], [9.238, 4.028, 21.339], [6.309, 8.167, 14.276], [6.429, 5.765, 17.933], [9.238, 0.532, 21.339], [7.979, 0.529, 22.922], [10.394, 5.7, 19.654], [4.114, 0.528, 19.04], [9.27, 9.279, 23.289], [3.87, 3.994, 19.192], [5.104, 2.412, 19.731], [8.406, 0.598, 19.438], [3.986, 4.016, 21.36], [1.58, 9.276, 23.365], [5.395, 9.275, 21.83], [5.1, 7.427, 17.812], [2.731, 0.524, 22.94], [2.625, 6.018, 18.763], [1.266, 7.529, 21.544], [8.993, 4.067, 19.217], [6.831, 9.278, 23.352], [9.27, 5.782, 23.291], [3.628, 9.948, 14.874], [9.241, 7.526, 21.337], [7.844, 5.85, 19.433], [10.624, 7.33, 17.71], [6.509, 0.528, 21.537], [0.93, 9.287, 17.82], [1.124, 5.431, 17.539], [5.66, 1.07, 13.521], [10.434, 3.822, 17.782], [4.654, 10.075, 17.208], [2.696, 8.544, 14.896], [8.759, 2.373, 12.792], [0.631, 0.926, 11.999], [3.045, 0.416, 12.609], [10.019, 9.23, 14.697], [7.415, 7.765, 15.486], [6.557, 1.588, 16.025], [5.702, 5.652, 12.644], [6.438, 0.55, 18.686], [3.318, 2.644, 14.97], [1.219, 2.343, 18.506], [10.46, 2.352, 12.707], [4.297, 1.924, 17.504], [2.661, 9.327, 18.986], [7.24, 9.448, 16.198], [1.291, 0.95, 17.588], [7.723, 7.384, 17.41], [5.308, 6.553, 14.17], [6.408, 6.157, 15.681], [8.306, 0.498, 16.103], [7.568, 0.932, 13.133]]}, "run_times": ["melt and quench of 2 cells with the learned potential PET-MAD, 64 runs (168 atoms): 2,579 to 6,578 s each on 4 vCPUs (AMD EPYC, Intel Xeon).", "r²SCAN relaxation, 128 runs (168 atoms): 126 to 1,663 s each on 16 vCPUs (AMD EPYC, Intel Xeon).", "HSE06 single point, 4 runs (168 atoms): 616 to 1,709 s each on 16 vCPUs (AMD EPYC, Intel Xeon)."]}